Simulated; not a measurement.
{"material": "amorphous Hf₀.₆Ti₀.₄O₂ on monolayer MoSe₂", "family": "amorphous insulators on monolayer channels", "design": {"channel": "MoSe2", "host": "Hf", "guest": "Ti", "share": 0.4, "nitrogen": 0}, "what": "one periodic stack of amorphous Hf₀.₆Ti₀.₄O₂ and monolayer MoSe₂, with two interfaces", "formula": "Hf24Mo12Ti16H8O84Se24", "method": "A stack is periodic, with one perfect trigonal prismatic sheet of 12 formula units between the two faces of a film of the insulator. The film was melted and quenched alone by the learned potential PET-MAD, with every mass set to 25 u, and four hydrogens on each face, which extra anions balance (two H₂O in an oxide). Restraints kept it within 21 Å, the anions apart, and each hydrogen on an anion near its face. That potential, with D3's dispersion, laid the sheet on the film and set the stack's height. Then r²SCAN+rVV10 relaxed its atoms for up to about eight steps at Γ, and r²SCAN at one other k-point lined up the sheet and the film's middle by the potentials at their atoms. The insulator's edges are medians over 6 cells of the glass alone, which PET-MAD quenched and r²SCAN relaxed. They are from PBE0 with 1/ε∞ of exact exchange, in one snapshot of PET-MAD's zero-point and 300 K vibrations. The sheet is cut from the 2H crystal, as r²SCAN+rVV10 relaxes that. Its edges are the free sheet's in HSE06, each moved as spin–orbit coupling moves r²SCAN's. The code is our DFT code, but for the crystal, the spin–orbit shifts and the glass's ε∞, which are VASP's.", "check_against_measurements": {"summary": "This method failed its check, against 20 barriers for holes by photoemission on MoS₂ and WS₂ of one or more layers. A change of insulator was 1.31 eV off (root mean square), where 0.5 was allowed and predicting no change gives 1.28. The values were 1.0 eV off, and the worst, one each of TiO₂ and ZnO, 2.5 eV. Three changes of channel on silica were 0.95 eV off, against 0.57. Six conduction edges by internal photoemission were from 0.4 eV too low to 1.4 eV too high. These figures are from before hydrogen was tethered to the anions in the melt. The channel's gap, which the barrier for electrons subtracts, is unchecked, as are the density, the permittivity and the bonds.", "properties": {}}, "caveats": ["The barriers rest on the dipoles of the film's faces, which the potential and the assumed amount of hydrogen set, and the standard errors leave that out. The potential feels no long-range field, and nothing keeps a film unpolarised. So a stack's barriers are for the film's middle, between faces whose own can differ by 2 eV. An insulator that is grown on a sheet may meet it quite differently, and its screening of the sheet's gap isn't included.", "A stack has a gap if r²SCAN gives it over 0.3 eV at its one k-point. The others are averaged in, and the mean is unsound if they are the majority.", "By our own rule, a cell is partly crystallised if its cations' strongest Bragg peak is over half a perfect crystal's. Glassy ones have 0.15 to 0.4 of it, and some lie between.", "The hybrid's gaps of these glasses can miss those of real films by about 2 eV either way. Silica's is 9.9 eV against a measured 8.9 (Afanas'ev and Stesmans, 2000).", "The quick quench leaves defects in some films, such as molecules of water, or silicon with under four anions."], "this_stack": {"electron_barrier_ev": 0.662, "hole_barrier_ev": 2.872, "r2scan_gap_at_one_k_point_ev": 1.479}, "mean_of_all_stacks": {"electron_barrier_ev": 0.868, "hole_barrier_ev": 2.665, "percent_with_a_gap": 100.0}, "partly_crystallised": false, "strongest_bragg_peak_of_the_cations": 0.449, "closest_pair_across_without_hydrogen": {"atoms": "Se–O", "angstrom": 3.09}, "hydrogens_on_no_anion": 0, "oxygens_with_two_or_more_hydrogens": 0, "quench_ps": 15.0, "structure_from_learned_potential": {"lattice_angstrom": [[11.46, 0.0, 0.0], [-5.73, 9.924, 0.0], [0.0, 0.0, 24.434]], "sites_fractional": [["Mo", 0.1617, 0.6613, 0.0713], ["Se", 0.8293, 0.3276, 0.0033], ["Se", 0.8285, 0.3277, 0.1386], ["Mo", 0.3271, 0.9934, 0.0711], ["Se", 0.9956, 0.66, 0.0028], ["Se", 0.9945, 0.6617, 0.1385], ["Mo", 0.1614, 0.1612, 0.0703], ["Se", 0.8274, 0.8276, 0.0024], ["Se", 0.8282, 0.8277, 0.1379], ["Mo", 0.3285, 0.4943, 0.0709], ["Se", 0.9947, 0.1614, 0.0029], ["Se", 0.9947, 0.1606, 0.1383], ["Mo", 0.4946, 0.8279, 0.0708], ["Se", 0.162, 0.4949, 0.0035], ["Se", 0.1621, 0.4943, 0.1386], ["Mo", 0.4952, 0.3282, 0.0712], ["Se", 0.1621, 0.9943, 0.0025], ["Se", 0.1583, 0.9933, 0.1371], ["Mo", 0.6619, 0.6614, 0.0705], ["Se", 0.3292, 0.3281, 0.003], ["Se", 0.3275, 0.3269, 0.1386], ["Mo", 0.8281, 0.9941, 0.0705], ["Se", 0.4947, 0.6612, 0.0031], ["Se", 0.4952, 0.6614, 0.1383], ["Mo", 0.6624, 0.1612, 0.0707], ["Se", 0.3273, 0.8272, 0.0034], ["Se", 0.3284, 0.8282, 0.139], ["Mo", 0.8289, 0.4943, 0.0708], ["Se", 0.4938, 0.1608, 0.0043], ["Se", 0.496, 0.1611, 0.1381], ["Mo", 0.9938, 0.8267, 0.0699], ["Se", 0.6619, 0.4941, 0.0032], ["Se", 0.6622, 0.4951, 0.1385], ["Mo", 0.9955, 0.328, 0.071], ["Se", 0.6613, 0.9942, 0.0029], ["Se", 0.6619, 0.9946, 0.1385], ["O", 0.3232, 0.0865, 0.7043], ["O", 0.2099, 0.0167, 0.4971], ["O", 0.4375, 0.3501, 0.678], ["O", 0.5731, 0.0078, 0.6212], ["Hf", 0.7283, 0.159, 0.3689], ["O", 0.0714, 0.1273, 0.7063], ["O", 0.2673, 0.4167, 0.6832], ["O", 0.8844, 0.6573, 0.7476], ["Hf", 0.1299, 0.5257, 0.5154], ["Hf", 0.6695, 0.3147, 0.8147], ["Ti", 0.6815, 0.2249, 0.6326], ["O", 0.8258, 0.195, 0.6162], ["Hf", 0.4185, 0.4487, 0.7472], ["Ti", 0.5859, 0.0358, 0.4779], ["O", 0.7293, 0.0726, 0.5209], ["O", 0.114, 0.3621, 0.352], ["O", 0.7374, 0.8568, 0.4834], ["O", 0.0701, 0.9518, 0.7729], ["O", 0.094, 0.2397, 0.612], ["O", 0.8948, 0.0966, 0.7876], ["O", 0.5948, 0.412, 0.409], ["O", 0.8848, 0.8998, 0.6642], ["O", 0.8621, 0.3507, 0.7857], ["O", 0.9546, 0.2924, 0.7053], ["O", 0.3379, 0.1314, 0.3793], ["Ti", 0.8871, 0.0142, 0.365], ["Ti", 0.6253, 0.3536, 0.4721], ["O", 0.2594, 0.7263, 0.5439], ["O", 0.3189, 0.9266, 0.6068], ["O", 0.2673, 0.919, 0.8007], ["O", 0.9025, 0.9737, 0.57], ["Hf", 0.7623, 0.99, 0.6242], ["Ti", 0.8038, 0.1694, 0.7543], ["O", 0.1083, 0.5026, 0.434], ["O", 0.6647, 0.123, 0.8055], ["O", 0.3708, 0.6815, 0.3935], ["Hf", 0.5904, 0.4401, 0.6243], ["O", 0.8689, 0.1157, 0.4198], ["Hf", 0.021, 0.3667, 0.6267], ["O", 0.6471, 0.4766, 0.5396], ["Ti", 0.8334, 0.7718, 0.4325], ["Ti", 0.0038, 0.8984, 0.6053], ["O", 0.3184, 0.0639, 0.2399], ["O", 0.0166, 0.3291, 0.5369], ["Hf", 0.5912, 0.796, 0.753], ["Hf", 0.8885, 0.0523, 0.4953], ["Hf", 0.6539, 0.6855, 0.539], ["O", 0.0996, 0.1711, 0.4925], ["Hf", 0.162, 0.7212, 0.6273], ["O", 0.7732, 0.7961, 0.7527], ["O", 0.0549, 0.7858, 0.5662], ["O", 0.5801, 0.4064, 0.7717], ["O", 0.4985, 0.8319, 0.4976], ["O", 0.067, 0.0857, 0.3553], ["Hf", 0.3544, 0.1197, 0.5587], ["O", 0.1664, 0.0416, 0.6114], ["O", 0.4768, 0.9878, 0.8998], ["O", 0.2431, 0.8138, 0.7004], ["Hf", 0.1757, 0.1017, 0.425], ["O", 0.2568, 0.8552, 0.4231], ["O", 0.2637, 0.4597, 0.4924], ["O", 0.4686, 0.6447, 0.7056], ["Ti", 0.455, 0.856, 0.5707], ["O", 0.5544, 0.6111, 0.7964], ["O", 0.5517, 0.6201, 0.4693], ["O", 0.811, 0.0765, 0.3193], ["O", 0.7614, 0.5217, 0.8397], ["O", 0.4538, 0.2969, 0.2987], ["O", 0.0428, 0.6508, 0.4839], ["Hf", 0.407, 0.0854, 0.3114], ["O", 0.0214, 0.7777, 0.6661], ["Ti", 0.4367, 0.3509, 0.3714], ["O", 0.2402, 0.4763, 0.7848], ["O", 0.6607, 0.567, 0.6925], ["O", 0.3674, 0.7354, 0.6303], ["O", 0.4314, 0.9956, 0.5203], ["O", 0.9709, 0.9464, 0.4399], ["O", 0.221, 0.492, 0.5902], ["O", 0.6437, 0.1827, 0.7022], ["Ti", 0.2696, 0.763, 0.3662], ["O", 0.0902, 0.6289, 0.7902], ["Hf", 0.0975, 0.7856, 0.7542], ["O", 0.6173, 0.822, 0.5881], ["O", 0.2947, 0.2592, 0.7757], ["O", 0.2855, 0.3026, 0.4192], ["Ti", 0.7098, 0.5862, 0.7863], ["O", 0.3182, 0.2787, 0.5764], ["Hf", 0.8676, 0.5754, 0.5473], ["O", 0.6007, 0.1581, 0.3175], ["Ti", 0.2887, 0.0981, 0.7758], ["O", 0.348, 0.8895, 0.3151], ["O", 0.7598, 0.4111, 0.6208], ["O", 0.8285, 0.7042, 0.5022], ["Hf", 0.5635, 0.7752, 0.4282], ["O", 0.8849, 0.6709, 0.3964], ["O", 0.8192, 0.4471, 0.4809], ["O", 0.6469, 0.2831, 0.8942], ["Hf", 0.2612, 0.4673, 0.4062], ["O", 0.4629, 0.2377, 0.4982], ["O", 0.5976, 0.9702, 0.4087], ["Hf", 0.4653, 0.9768, 0.8196], ["O", 0.7396, 0.8242, 0.3801], ["Ti", 0.1843, 0.3102, 0.5419], ["O", 0.8839, 0.3597, 0.3686], ["O", 0.7369, 0.9854, 0.7068], ["O", 0.7926, 0.6716, 0.6052], ["O", 0.4212, 0.4921, 0.3565], ["O", 0.5021, 0.5575, 0.5979], ["O", 0.6459, 0.2013, 0.4426], ["Hf", 0.0627, 0.4651, 0.755], ["O", 0.0133, 0.5366, 0.583], ["Hf", 0.4242, 0.9847, 0.6814], ["O", 0.4604, 0.155, 0.806], ["Ti", 0.9423, 0.9951, 0.743], ["O", 0.0986, 0.6457, 0.3513], ["O", 0.5268, 0.8257, 0.8286], ["Hf", 0.2339, 0.2231, 0.6596], ["O", 0.4868, 0.9057, 0.7404], ["Hf", 0.9586, 0.5452, 0.4098], ["Hf", 0.2031, 0.8396, 0.4991], ["Ti", 0.3724, 0.572, 0.6383], ["O", 0.5156, 0.2147, 0.6111], ["Ti", 0.827, 0.7149, 0.6863], ["O", 0.0981, 0.5458, 0.679], ["H", 0.2746, 0.9734, 0.2258], ["H", 0.9708, 0.3595, 0.3595], ["H", 0.1079, 0.2833, 0.3348], ["H", 0.4369, 0.3325, 0.2659], ["H", 0.5264, 0.08, 0.9127], ["H", 0.5479, 0.8002, 0.863], ["H", 0.2709, 0.5309, 0.8174], ["H", 0.6759, 0.3651, 0.9144]]}, "structure_after_r2scan": {"lattice_angstrom": [[11.46, 0.0, 0.0], [-5.73, 9.924, 0.0], [0.0, 0.0, 24.434]], "sites_fractional": [["Mo", 0.1461, 0.6158, 0.0759], ["Se", 0.8133, 0.2819, 0.0077], ["Se", 0.8129, 0.2817, 0.1443], ["Mo", 0.3127, 0.948, 0.0759], ["Se", 0.9788, 0.6138, 0.0074], ["Se", 0.9791, 0.6152, 0.1438], ["Mo", 0.146, 0.1158, 0.0759], ["Se", 0.8115, 0.7817, 0.0073], ["Se", 0.8126, 0.782, 0.1437], ["Mo", 0.3126, 0.4486, 0.076], ["Se", 0.9796, 0.1157, 0.0079], ["Se", 0.9791, 0.1151, 0.144], ["Mo", 0.4789, 0.7823, 0.0758], ["Se", 0.1461, 0.4488, 0.008], ["Se", 0.146, 0.449, 0.144], ["Mo", 0.4787, 0.2824, 0.0769], ["Se", 0.146, 0.9486, 0.0076], ["Se", 0.1427, 0.9457, 0.1421], ["Mo", 0.6458, 0.6161, 0.076], ["Se", 0.313, 0.2822, 0.0081], ["Se", 0.3118, 0.2823, 0.1446], ["Mo", 0.8127, 0.9486, 0.0757], ["Se", 0.4789, 0.6155, 0.0079], ["Se", 0.4791, 0.6158, 0.1439], ["Mo", 0.6472, 0.1157, 0.0759], ["Se", 0.3124, 0.782, 0.0076], ["Se", 0.3126, 0.782, 0.1442], ["Mo", 0.8129, 0.448, 0.0761], ["Se", 0.4793, 0.117, 0.0094], ["Se", 0.4807, 0.115, 0.1439], ["Mo", 0.9773, 0.78, 0.075], ["Se", 0.6455, 0.4487, 0.0089], ["Se", 0.6466, 0.4496, 0.1443], ["Mo", 0.9792, 0.282, 0.0761], ["Se", 0.646, 0.9488, 0.0076], ["Se", 0.6463, 0.9486, 0.1439], ["O", 0.3189, 0.0981, 0.7037], ["O", 0.2228, 0.0327, 0.4946], ["O", 0.4343, 0.3658, 0.6791], ["O", 0.5777, 0.0179, 0.6198], ["Hf", 0.7361, 0.175, 0.3662], ["O", 0.0691, 0.1374, 0.7057], ["O", 0.261, 0.427, 0.6834], ["O", 0.882, 0.6631, 0.7461], ["Hf", 0.1327, 0.5351, 0.5148], ["Hf", 0.6732, 0.3295, 0.8143], ["Ti", 0.6852, 0.2318, 0.6307], ["O", 0.8317, 0.2042, 0.6151], ["Hf", 0.4141, 0.46, 0.7482], ["Ti", 0.5895, 0.0536, 0.4757], ["O", 0.734, 0.0918, 0.5174], ["O", 0.1247, 0.3788, 0.3519], ["O", 0.7468, 0.8747, 0.4813], ["O", 0.0672, 0.9583, 0.771], ["O", 0.1013, 0.2504, 0.6101], ["O", 0.8932, 0.1038, 0.7867], ["O", 0.6005, 0.4277, 0.4099], ["O", 0.8875, 0.9116, 0.6627], ["O", 0.8671, 0.3639, 0.7856], ["O", 0.958, 0.3043, 0.7048], ["O", 0.3477, 0.1451, 0.3794], ["Ti", 0.8973, 0.0323, 0.3627], ["Ti", 0.6375, 0.3692, 0.4718], ["O", 0.2662, 0.7359, 0.5408], ["O", 0.3225, 0.936, 0.6055], ["O", 0.2698, 0.9316, 0.798], ["O", 0.9088, 0.9919, 0.5683], ["Hf", 0.7663, 0.9996, 0.6239], ["Ti", 0.8059, 0.1836, 0.7542], ["O", 0.121, 0.5232, 0.4326], ["O", 0.6682, 0.1379, 0.8054], ["O", 0.3815, 0.6984, 0.3912], ["Hf", 0.5697, 0.4281, 0.6174], ["O", 0.8777, 0.1317, 0.4179], ["Hf", 0.0276, 0.3763, 0.6265], ["O", 0.6563, 0.5038, 0.538], ["Ti", 0.8462, 0.7899, 0.4286], ["Ti", 0.999, 0.9058, 0.6022], ["O", 0.3056, 0.0888, 0.2459], ["O", 0.0212, 0.3359, 0.535], ["Hf", 0.5927, 0.8074, 0.7508], ["Hf", 0.8951, 0.0719, 0.494], ["Hf", 0.6604, 0.6986, 0.5361], ["O", 0.1091, 0.1854, 0.4915], ["Hf", 0.1653, 0.7325, 0.6261], ["O", 0.7707, 0.7999, 0.7492], ["O", 0.066, 0.8001, 0.5641], ["O", 0.5897, 0.4255, 0.7678], ["O", 0.5079, 0.8496, 0.4953], ["O", 0.0781, 0.106, 0.354], ["Hf", 0.3536, 0.1211, 0.5604], ["O", 0.1685, 0.0513, 0.6107], ["O", 0.4632, 0.9779, 0.8973], ["O", 0.2479, 0.828, 0.6982], ["Hf", 0.1847, 0.1179, 0.4235], ["O", 0.257, 0.8631, 0.4202], ["O", 0.2689, 0.4713, 0.4917], ["O", 0.4752, 0.6539, 0.7029], ["Ti", 0.4615, 0.866, 0.5686], ["O", 0.554, 0.6223, 0.7952], ["O", 0.5524, 0.6368, 0.4675], ["O", 0.821, 0.0945, 0.3172], ["O", 0.7613, 0.5334, 0.8411], ["O", 0.4692, 0.3147, 0.2984], ["O", 0.0465, 0.662, 0.4829], ["Hf", 0.4117, 0.0997, 0.3105], ["O", 0.0233, 0.783, 0.6652], ["Ti", 0.4465, 0.3682, 0.3699], ["O", 0.2468, 0.493, 0.785], ["O", 0.6729, 0.5701, 0.6761], ["O", 0.3712, 0.7432, 0.6277], ["O", 0.4323, 0.0026, 0.5192], ["O", 0.9818, 0.9635, 0.4381], ["O", 0.2231, 0.5, 0.5883], ["O", 0.6597, 0.1991, 0.7018], ["Ti", 0.2765, 0.775, 0.363], ["O", 0.0931, 0.6409, 0.7874], ["Hf", 0.0991, 0.7966, 0.7517], ["O", 0.6232, 0.8347, 0.5857], ["O", 0.2948, 0.27, 0.7759], ["O", 0.2966, 0.319, 0.4184], ["Ti", 0.7129, 0.5998, 0.7874], ["O", 0.3332, 0.2924, 0.5776], ["Hf", 0.8766, 0.5941, 0.5453], ["O", 0.6068, 0.1708, 0.3155], ["Ti", 0.2896, 0.1087, 0.776], ["O", 0.3531, 0.9043, 0.3132], ["O", 0.7489, 0.4111, 0.6123], ["O", 0.8342, 0.7166, 0.4965], ["Hf", 0.574, 0.7949, 0.4261], ["O", 0.8996, 0.69, 0.3927], ["O", 0.8264, 0.4613, 0.4795], ["O", 0.6418, 0.2872, 0.8923], ["Hf", 0.2726, 0.4846, 0.4056], ["O", 0.4915, 0.2531, 0.5086], ["O", 0.6049, 0.9883, 0.4069], ["Hf", 0.4687, 0.9897, 0.8176], ["O", 0.7497, 0.8425, 0.3779], ["Ti", 0.1936, 0.3231, 0.5413], ["O", 0.8933, 0.3758, 0.3675], ["O", 0.7401, 0.9937, 0.7061], ["O", 0.8235, 0.7163, 0.5981], ["O", 0.4306, 0.5086, 0.3552], ["O", 0.5033, 0.5689, 0.5949], ["O", 0.6538, 0.2187, 0.439], ["Hf", 0.0674, 0.4777, 0.7535], ["O", 0.0157, 0.5459, 0.5819], ["Hf", 0.4259, 0.0017, 0.6795], ["O", 0.4641, 0.1679, 0.8029], ["Ti", 0.9396, 0.0028, 0.742], ["O", 0.1064, 0.6562, 0.347], ["O", 0.5363, 0.8428, 0.8262], ["Hf", 0.2333, 0.2294, 0.6605], ["O", 0.4902, 0.9209, 0.738], ["Hf", 0.9707, 0.5629, 0.4068], ["Hf", 0.2099, 0.8505, 0.4968], ["Ti", 0.3748, 0.5802, 0.6371], ["O", 0.5047, 0.2059, 0.6193], ["Ti", 0.8292, 0.7219, 0.6831], ["O", 0.1025, 0.5574, 0.6775], ["H", 0.2413, 0.0048, 0.2292], ["H", 0.9796, 0.3753, 0.3578], ["H", 0.1191, 0.3012, 0.3336], ["H", 0.4385, 0.3353, 0.2649], ["H", 0.5073, 0.0635, 0.9164], ["H", 0.5502, 0.8154, 0.8616], ["H", 0.2748, 0.5421, 0.8191], ["H", 0.6584, 0.3588, 0.9174]]}, "definitions": "The barrier for holes is the channel's valence edge less the insulator's, and that for electrons is the insulator's conduction edge less the channel's. By our own rule, the glass's valence edge passes over one filled level for every 20 anions, which in oxides usually puts it 0.2 to 0.7 eV under the highest, and with nitrogen can put it further. Its conduction edge passes over up to as many empty levels that are spread over fewer than ten atoms.", "run_times": ["r²SCAN and HSE06 on the channel in our DFT code, 2 runs (3 to 12 atoms): 10 to 58 s each on 16 vCPUs (AMD EPYC).", "melt, quench and vibrations of the glass with PET-MAD, 6 runs (105 atoms): 1,919 to 3,175 s each on 4 vCPUs (AMD EPYC).", "r²SCAN relaxation of the glass in our DFT code, 6 runs (105 atoms): 136 to 359 s each on 16 vCPUs (AMD EPYC).", "levels of the glass in our DFT code, once with HSE06 and twice with dielectric-dependent PBE0, 6 runs (105 atoms): 445 to 846 s each on 16 vCPUs (AMD EPYC, Intel Xeon).", "melt and quench of the film with PET-MAD, 16 runs (132 atoms): 1,866 to 3,560 s each on 4 vCPUs (AMD EPYC).", "relaxation of the sheet on the film with PET-MAD and D3, 16 runs (168 atoms): 516 to 724 s each on 4 vCPUs (AMD EPYC).", "r²SCAN+rVV10 relaxation of the stack in our DFT code, 16 runs (168 atoms): 108 to 250 s each on 16 vCPUs (AMD EPYC, Intel Xeon)."]}